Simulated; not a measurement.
{"formula": "CaMnSn2Br8", "space_group": "P2/m", "property": "relaxed structure and formation energy", "method": {"name": "r²SCAN+U+rVV10 (U = 1.7 eV on Mn)", "program": "dft", "known_error": "On oxides and halides with a U in our tests, it missed measured formation enthalpies by 0.03 eV per atom and volumes by 2% on average. Its competing phases and elements may have used any of our builds. Put on one zero, their energies agreed within 0.13 meV per atom in nine of ten, but about one magnetic run in fifty ended in another state."}, "notes": ["A learned potential took the relaxation's first steps, and DFT finished it. No distortion of lower symmetry was looked for, except any that an order of spins or orbitals brings, so the crystal may be unstable against one.", "The values with spin–orbit coupling rest on a further run, with no atom moved and the spins started along c. All the others leave it out.", "The hull is built from a list of measured and predicted phases of these elements, in the same method. Most of those were relaxed by a learned potential and then loosely by DFT, which in a few left the potential's cell as it was.", "The energies of the metals with a U, and of O₂, F₂ and Cl₂, each have a shift that is fitted to measured formation enthalpies.", "A label such as Br1 counts that element's sites, in the structure's order.", "Our list of phases has no other structure of this formula, so none was compared.", "Its gap is called direct or indirect in the zone of the magnetic cell, which is twice as large as the crystal's primitive cell and folds its bands.", "In our tests on five chlorides and bromides, the gap in r²SCAN with a U was up to 1.5 eV too narrow.", "r²SCAN+U+rVV10 can choose the wrong magnetic order, or give one to a crystal that really has none."], "values": {"formation_energy_eV_per_atom": -1.253, "energy_above_hull_meV_per_atom": 52, "band_gap_eV": 2.79, "gap_is_direct": true, "least_direct_gap_eV": 2.79, "density_g_per_cm3": 4.24, "volume_Å3_per_atom": 31.68, "magnetic_order": "antiferromagnetic", "kind_of_order_is_decided_in_this_method": true, "net_moment_μB_per_formula_unit": 0.0, "formation_energy_with_spin_orbit_eV_per_atom": -1.245, "band_gap_with_spin_orbit_eV": 2.71, "dimensions_of_bonding": 3, "is_polar": false, "nearest_neighbours_Å": {"Mn–Br": 2.7, "Ca–Br": 2.88, "Sn–Br": 2.95}, "neighbours": {"Ca": "6 Br (2 at 2.88 and 4 at 2.90 Å) [CaBr₆ octahedron, angles 79 to 101°]", "Mn": "6 Br (4 at 2.70 and 2 at 2.71 Å) [MnBr₆ octahedron, angles 86 to 94°]", "Sn": "6 Br (2 at 2.95, 2 at 2.96 and 2 at 2.99 Å) [SnBr₆ octahedron, angles 85 to 93°]", "Br1": "1 Ca at 2.88 Å and 2 Sn at 2.95 Å", "Br2": "1 Mn at 2.71 Å and 2 Sn at 2.96 Å", "Br3": "1 Mn at 2.70 Å, 1 Ca at 2.90 Å and 1 Sn at 2.99 Å"}, "lowest_mixture_of_other_formulas": [{"formula": "SnBr2", "space_group": "Pnma", "share_of_atoms": 0.5, "formation_energy_eV_per_atom": -0.832, "structure_is_from": "the Materials Project"}, {"formula": "CaBr2", "space_group": "R-3m", "share_of_atoms": 0.25, "formation_energy_eV_per_atom": -2.298, "structure_is_from": "Alexandria"}, {"formula": "MnBr2", "space_group": "P-3m1", "share_of_atoms": 0.25, "formation_energy_eV_per_atom": -1.26}], "energy_above_that_mixture_meV_per_atom": 52}, "structure": {"cell": {"a": 6.514, "b": 8.42, "c": 6.931, "beta": 90.32}, "sites": [["Ca", "1a", 0, 0, 0], ["Mn", "1b", 0, 0.5, 0], ["Sn", "2l", 0.5, 0.2584, 0.5], ["Br", "2m", 0.2447, 0, 0.6551], ["Br", "2n", 0.2263, 0.5, 0.6733], ["Br", "4o", 0.2387, 0.2652, 0.1444]], "relaxed_in": "r²SCAN+U+rVV10 (U = 1.7 eV on Mn)", "before_relaxation": {"source": "a calculated one from the Alexandria database", "space_group": "P2/m", "cell": {"a": 6.658, "b": 8.58, "c": 7.012, "beta": 90.42}, "sites": [["Ca", "1a", 0, 0, 0], ["Mn", "1b", 0, 0.5, 0], ["Sn", "2l", 0.5, 0.2595, 0.5], ["Br", "2m", 0.2578, 0, 0.6644], ["Br", "2n", 0.2398, 0.5, 0.6838], ["Br", "4o", 0.2236, 0.268, 0.153]]}}, "notes_on_the_results": {"notes": ["Through its 6 Br, Ca shares edges with 2 Mn, and corners with 8 Sn. Through its 6 Br, Mn shares edges with 2 Ca, and corners with 8 Sn. Through its 6 Br, Sn shares edges with 2 Sn, and corners with 4 Ca and 4 Mn.", "The formation energy is relative to fcc Ca, Mn's fitted energy, grey Sn and solid Br₂.", "The CaBr₂ in the mixture lies 7 meV per atom below a measured form, which is in space group Pnnm (COD 4031227).", "Occupations of the d shells' natural orbitals, out of 1 for each spin, with U = 1.7 eV on Mn: Mn, majority 1.00 × 3, 0.99 × 2 and minority 0.10, 0.09, 0.03, 0.02 × 2."]}, "run_times": {"relaxation_and_ground_state": ["The learned potential PET-OMat, first guess at the structure, which DFT may not use (12 atoms): 8 s on 4 vCPUs (Intel Xeon).", "r²SCAN+U+rVV10 single point, 5 runs (12 atoms, spin-polarised): from 16 s (36 k-points, light settings) to 26 s (36 k-points) on 4 vCPUs (Intel Xeon), summing to 1.8 min.", "r²SCAN+U+rVV10 single point, 10 runs (spin-polarised): from 5 s (24 atoms, 18 k-points, light settings) to 23 s (24 atoms, 16 k-points, light settings) on 16 vCPUs, summing to 2.2 min.", "r²SCAN+U+rVV10 relaxation (12 atoms, 36 k-points, spin-polarised, 6 steps): 16 s on 16 vCPUs (Intel Xeon).", "r²SCAN+U+rVV10 single point with band energies, 4 runs (24 atoms, spin-polarised): from 9 s (12 k-points, bands at 8 k-points) to 93 s (54 k-points, bands at 43 k-points) on 16 vCPUs, summing to 2.6 min.", "r²SCAN+U+rVV10+SOC single point with band energies (24 atoms, 12 k-points, bands at 8 k-points): 64 s on 16 vCPUs (Intel Xeon).", "Together these used 1.8 vCPU-hours."]}}